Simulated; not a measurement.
{"formula": "NaBr", "space_group": "Fm-3m", "property": "the optical frequencies, with the atoms that move in each", "method": {"name": "lattice dynamics at Γ, starting from the crystal as relaxed in OFR2", "program": "VASP 6.6.1", "run_in": "OFR2", "as_run": ["VASP calculated the vibrations at Γ from displacements in OFR2, for the relaxed crystal."], "in_general": "The harmonic frequencies at the zone centre of the primitive cell are calculated in the ground state's own method and magnetic order, for a metal or an insulator. They leave out the longitudinal shift, anharmonicity and the rest of the zone, so they can't show that a crystal is stable. Against 15 or more crystals' measurements, r²SCAN's and HSE06's highest frequency was typically 2 or 3% off, more if soft. Our DFT code gives the force constants, or VASP the forces on displaced atoms, from which our own scripts take them. The scripts impose the crystal's symmetry and the acoustic sum rule, and find the modes."}, "notes": ["VASP calculated the vibrations at Γ from displacements in OFR2, for the relaxed crystal."], "structure": {"cell": {"a": 5.864}, "sites": [["Na", "4a", 0, 0, 0], ["Br", "4b", 0.5, 0.5, 0.5]], "relaxed_in": "OFR2", "starting_structure": "a measured one from the Crystallography Open Database"}, "values": {"lowest_optical_vibration_at_Γ_in_cm⁻¹": 147, "highest_vibration_at_Γ_without_the_longitudinal_shift_in_cm⁻¹": 147}, "notes_on_the_results": {"notes": ["Optical vibrations at Γ in cm⁻¹: 147 (×3). Its kinetic energy is 78% Na and 22% Br. In a polar crystal these are the transverse frequencies.", "Each element's frequency in cm⁻¹, if one of its atoms moved in every primitive cell, all in step, with the other atoms held, as a root mean square over sites and directions: Na 130 and Br 70. The root mean square of all the frequencies at Γ, with the three acoustic ones as zero, is 104 cm⁻¹."]}, "run_times": {"this_calculation": ["VASP, OFR2 forces in one displaced cell for Γ phonons, 4 runs (2 atoms, 6×6×6 k-mesh): 21 to 28 s each on 16 vCPUs, summing to 96 s."]}}